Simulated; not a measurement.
{"material": "NiAs on AlGaN₂(0001)", "family": "contacts to nitride semiconductors", "design": {"semiconductor": "AlGaN2", "face": "(0001)", "contact": "NiAs"}, "name": "NiAs on AlGaN₂(0001)", "semiconductor": "AlGaN2", "semiconductor_face": "(0001)", "contact": "NiAs", "contact_structure": "NiAs type", "contact_space_group": "P6_3/mmc", "spin": "none, so any magnetic order is left out", "terminating_element": null, "segregated_element": null, "method": "Periodic cells of alternating semiconductor and contact, each with two interfaces and its own orientation of the contact, which takes the strain. The learned potential PET-MAD chose each cell's endings and arrangement. Our DFT code then relaxed all but the semiconductor's middle in r²SCAN (PAW, 480 eV). A barrier joins r²SCAN's Fermi level to the bulk's HSE06 band edges through the electrostatic potential in that middle, with spin–orbit coupling in the valence edge. It is the named face's, and the interface energy is the mean of that face's and the opposite one's. The interface energy is against the bulk semiconductor and the strained contact, whose strain energy is the learned potential's, at the chemical potentials given, which are in the middle of any range that is left free, and against the pure element for any added atoms. That with no reservoir has each cell at the potentials that favour it least, of those that the two crystals allow with the difference between the two mixed elements held as given. A relaxation has settled once its forces are under 0.12 eV/Å and the next step promises under 0.03 eV, or once they are under 0.35 eV/Å and two steps have gained under 0.03 eV.", "check_against_measurements": {"summary": "This method failed its comparison with measurements on such contacts. Against published electron barriers of 13 contacts on GaN and AlN, it was 1.16 eV off (root mean square), though studies of n-type and p-type layers differ by more than that among themselves. Within one study, the difference between two contacts was 1.00 eV off, which is worse than the 0.42 eV of predicting none. AlGaN₂, BN, most compounds and interface energies are unchecked. That comparison came before the search was made to favour stoichiometric faces, and a rerun of most of its cases was still worse than predicting none. The calculated gaps of GaN and AlN are 3.15 and 5.61 eV, against a measured 3.43 (Liu et al., MRS Proceedings) and 6.02 (Physical Review B 82, 075208, 2010). So these values are this method's, and aren't known to be a real contact's.", "properties": {}}, "notes": ["with one cell, the barrier is that of the arrangement found, and another search could give a different one", "across this face the ordered alloy is a stack of pure planes, and each face is tried with only three of its four endings, so which parent compound's layer the contact meets, and a surplus of up to a plane, needn't be a preference", "on this polar face the barrier is rough, as the potential's slope in the semiconductor's middle is followed in a straight line to the face", "arsenic's chemical potential is against its layers as r²SCAN relaxed them, which lie much further apart than in grey arsenic", "every interface is clean and at 0 K; the search lets the outer 3 to 4 Å of each crystal mix, which for a reactive metal can take up most or all of the contact, as that may be only 11 Å thick", "the search is short and can miss the lowest arrangement, and the barriers have no image lowering or band bending", "the k-mesh is shifted to leave out the zone's centre, so states at a band's very edge aren't sampled; a negative barrier means that the Fermi level lies in the band, and its size is rough", "VASP supplied the band edges' small steps from the k-mesh to the true extrema, and the spin–orbit shift", "the two mixed elements' chemical potentials differ as the energies of formation of AlN and GaN do, or as nearly as the contact allows", "in choosing the cells, any more or less N than a stoichiometric face has was priced at whichever end of the semiconductor's range of chemical potentials favours it least", "AlGaN₂ is an ordered crystal, which stands for the alloy with equal parts", "the search could add or remove outer atoms, so the element that meets the contact needn't be the one that usually ends this face"], "electron_barrier_eV": 1.24, "hole_barrier_eV": 2.94, "hse06_band_gap_eV": 4.18, "interface_energy_J_per_m2": 1.65, "interface_energy_with_no_reservoir_J_per_m2": 1.72, "values_are": "means over the cells", "cells_without_a_result": 0, "barrier_standard_error_eV": 0.27, "barrier_standard_error_is": "from the 0.27 eV by which such a contact's cells usually scatter", "chemical_potentials_against_the_elements_eV": {"Al": -2.6, "Ga": -0.65, "N": -0.65, "Ni": -0.29, "As": -0.29}, "cells": [{"contact_face": "(0001)", "contact_strains_percent": [0.8, 0.8], "area_angstrom2": 34.3, "formula": "Al16As16Ga20N36Ni15", "electron_barrier_eV": 1.24, "hole_barrier_eV": 2.94, "interface_energy_J_per_m2": 1.65, "rough_electron_barrier_at_the_opposite_face_eV": 2.69, "k_mesh": [6, 6, 1], "largest_force_eV_per_angstrom": 0.083, "relaxation_settled": true, "thickest_mixed_layer_angstrom": 0.0, "contact_atoms": 31, "contact_atoms_over_3.6_angstrom_from_the_semiconductors": 22, "structure_from_the_learned_potential": {"lattice_angstrom": [[6.291, 0.0, 0.0], [-3.145, 5.448, 0.0], [0.573, -2.726, 36.745]], "species": ["Ni", "Ni", "Ni", "As", "As", "As", "Ni", "Ni", "Ni", "N", "N", "N", "N", "Ga", "Ga", "Ga", "Ga", "N", "N", "N", "N", "Al", "Al", "Al", "Al", "N", "N", "N", "N", "Ga", "Ga", "Ga", "Ga", "N", "N", "N", "N", "Al", "Al", "Al", "Al", "N", "N", "N", "N", "Ga", "Ga", "Ga", "Ga", "N", "N", "N", "N", "Al", "Al", "Al", "Al", "N", "N", "N", "N", "Ga", "Ga", "Ga", "Ga", "N", "N", "N", "N", "Al", "Al", "Al", "Al", "N", "N", "N", "N", "Ga", "Ga", "Ga", "Ga", "As", "As", "As", "As", "Ni", "Ni", "Ni", "As", "As", "As", "Ni", "Ni", "Ni", "As", "As", "As", "Ni", "Ni", "Ni", "As", "As", "As"], "cartesian_positions_angstrom": [[1.081, 3.605, -14.802], [-2.158, 5.423, -14.81], [4.213, 1.871, -14.815], [-0.002, 1.814, -13.647], [3.143, 3.629, -13.565], [-0.001, 5.446, -12.366], [1.214, 3.27, -12.361], [0.654, 0.032, -12.364], [4.412, 2.134, -12.363], [1.526, 2.792, -10.521], [4.682, 2.646, -10.524], [0.084, 0.005, -10.523], [-0.0, 5.445, -10.456], [0.0, 1.815, -9.88], [3.076, 1.856, -9.851], [1.645, 4.578, -9.852], [-1.575, 4.456, -9.852], [0.0, 1.815, -7.896], [3.125, 1.816, -7.893], [-1.564, 4.521, -7.893], [1.584, 4.556, -7.893], [4.716, 2.708, -7.317], [0.014, 0.004, -7.317], [1.561, 2.733, -7.317], [3.146, -0.001, -7.32], [0.004, 0.0, -5.426], [-1.576, 2.72, -5.425], [3.144, 0.0, -5.429], [1.569, 2.729, -5.425], [1.574, 4.544, -4.759], [3.141, 1.816, -4.759], [-1.572, 4.537, -4.759], [-0.001, 1.816, -4.758], [1.573, 4.54, -2.798], [3.145, 1.816, -2.798], [-1.573, 4.54, -2.798], [0.0, 1.816, -2.798], [0.0, 0.0, -2.226], [-1.573, 2.724, -2.226], [3.145, 0.0, -2.226], [1.573, 2.724, -2.226], [0.0, 0.0, -0.334], [-1.573, 2.724, -0.334], [3.145, 0.0, -0.334], [1.573, 2.724, -0.334], [1.573, 4.54, 0.334], [3.145, 1.816, 0.334], [-1.573, 4.54, 0.334], [0.0, 1.816, 0.334], [1.573, 4.54, 2.3], [3.145, 1.816, 2.3], [-1.573, 4.54, 2.3], [0.0, 1.816, 2.3], [0.0, 0.0, 2.872], [-1.573, 2.724, 2.872], [3.145, 0.0, 2.872], [1.573, 2.724, 2.872], [-0.002, 0.002, 4.778], [-1.574, 2.726, 4.772], [3.144, -0.002, 4.778], [1.573, 2.726, 4.775], [1.572, 4.54, 5.423], [3.147, 1.817, 5.417], [-1.576, 4.538, 5.421], [-0.001, 1.821, 5.417], [3.152, 1.813, 7.396], [0.0, 1.828, 7.397], [-1.58, 4.535, 7.408], [1.575, 4.539, 7.415], [3.138, 0.001, 7.934], [0.001, 0.019, 7.935], [1.582, 2.713, 7.947], [4.716, 2.718, 7.958], [-0.021, 5.44, 9.847], [0.001, 0.051, 9.852], [1.598, 2.7, 9.863], [4.708, 2.715, 9.896], [1.585, 4.539, 10.411], [-1.6, 4.546, 10.465], [3.147, 1.787, 10.576], [0.011, 1.849, 10.577], [1.449, 4.536, 12.808], [-1.888, 4.539, 13.011], [3.459, 1.28, 13.087], [0.302, 2.354, 13.092], [1.62, 0.882, 14.464], [-1.535, 2.752, 14.462], [2.824, 4.552, 14.576], [2.657, 2.669, 15.815], [-0.484, 0.982, 15.818], [-0.515, 4.548, 15.899], [1.573, 0.964, 17.035], [-1.564, 2.698, 17.029], [1.634, 4.546, 16.92], [-2.578, 4.547, 18.202], [3.713, 0.891, 18.256], [0.567, 2.752, 18.32], [1.641, 0.843, 19.5], [-1.565, 2.758, 19.494], [1.637, 4.576, 19.469], [-0.453, 0.954, 20.718], [2.61, 2.727, 20.72], [-0.452, 4.494, 20.768]]}, "structure_relaxed_in_r2scan": {"lattice_angstrom": [[6.291, 0.0, 0.0], [-3.145, 5.448, 0.0], [0.596, -2.721, 36.807]], "species": ["Ni", "Ni", "Ni", "As", "As", "As", "Ni", "Ni", "Ni", "N", "N", "N", "N", "Ga", "Ga", "Ga", "Ga", "N", "N", "N", "N", "Al", "Al", "Al", "Al", "N", "N", "N", "N", "Ga", "Ga", "Ga", "Ga", "N", "N", "N", "N", "Al", "Al", "Al", "Al", "N", "N", "N", "N", "Ga", "Ga", "Ga", "Ga", "N", "N", "N", "N", "Al", "Al", "Al", "Al", "N", "N", "N", "N", "Ga", "Ga", "Ga", "Ga", "N", "N", "N", "N", "Al", "Al", "Al", "Al", "N", "N", "N", "N", "Ga", "Ga", "Ga", "Ga", "As", "As", "As", "As", "Ni", "Ni", "Ni", "As", "As", "As", "Ni", "Ni", "Ni", "As", "As", "As", "Ni", "Ni", "Ni", "As", "As", "As"], "cartesian_positions_angstrom": [[1.097, 3.625, -14.824], [-2.176, 5.391, -14.839], [4.22, 1.892, -14.846], [0.005, 1.82, -13.705], [3.145, 3.632, -13.534], [0.004, 5.452, -12.352], [1.202, 3.253, -12.372], [0.635, 0.062, -12.373], [4.448, 2.138, -12.374], [1.523, 2.798, -10.501], [4.679, 2.642, -10.503], [0.089, 0.007, -10.503], [0.001, 5.447, -10.432], [0.0, 1.816, -9.877], [3.073, 1.859, -9.855], [1.647, 4.581, -9.854], [-1.573, 4.454, -9.856], [0.0, 1.816, -7.88], [3.124, 1.818, -7.88], [-1.564, 4.52, -7.881], [1.585, 4.558, -7.88], [4.714, 2.709, -7.32], [0.015, 0.004, -7.32], [1.562, 2.735, -7.32], [3.145, 0.0, -7.325], [0.006, 0.0, -5.417], [-1.576, 2.719, -5.417], [3.145, 0.0, -5.42], [1.57, 2.73, -5.417], [1.575, 4.544, -4.767], [3.141, 1.816, -4.767], [-1.57, 4.536, -4.767], [0.0, 1.816, -4.766], [1.573, 4.54, -2.798], [3.145, 1.816, -2.798], [-1.573, 4.54, -2.798], [0.0, 1.816, -2.798], [0.0, 0.0, -2.226], [-1.573, 2.724, -2.226], [3.145, 0.0, -2.226], [1.573, 2.724, -2.226], [0.0, 0.0, -0.334], [-1.573, 2.724, -0.334], [3.145, 0.0, -0.334], [1.573, 2.724, -0.334], [1.573, 4.54, 0.334], [3.145, 1.816, 0.334], [-1.573, 4.54, 0.334], [0.0, 1.816, 0.334], [1.573, 4.54, 2.3], [3.145, 1.816, 2.3], [-1.573, 4.54, 2.3], [0.0, 1.816, 2.3], [0.0, 0.0, 2.872], [-1.573, 2.724, 2.872], [3.145, 0.0, 2.872], [1.573, 2.724, 2.872], [-0.001, 0.001, 4.772], [-1.574, 2.724, 4.766], [3.144, -0.004, 4.772], [1.574, 2.724, 4.77], [1.573, 4.538, 5.429], [3.147, 1.814, 5.424], [-1.576, 4.536, 5.427], [-0.001, 1.82, 5.424], [3.15, 1.809, 7.386], [-0.002, 1.826, 7.387], [-1.582, 4.533, 7.395], [1.574, 4.537, 7.4], [3.136, -0.004, 7.952], [0.0, 0.018, 7.951], [1.581, 2.711, 7.962], [4.714, 2.716, 7.976], [-0.023, 5.426, 9.842], [-0.0, 0.05, 9.846], [1.601, 2.698, 9.855], [4.705, 2.711, 9.89], [1.588, 4.534, 10.437], [-1.607, 4.541, 10.496], [3.146, 1.774, 10.594], [0.012, 1.851, 10.596], [1.439, 4.532, 12.813], [-1.887, 4.541, 13.015], [3.45, 1.266, 13.102], [0.301, 2.357, 13.102], [1.611, 0.876, 14.47], [-1.538, 2.756, 14.461], [2.821, 4.558, 14.568], [2.638, 2.681, 15.825], [-0.493, 0.969, 15.854], [-0.526, 4.545, 15.924], [1.578, 0.99, 17.036], [-1.597, 2.674, 17.015], [1.602, 4.549, 16.933], [-2.57, 4.556, 18.191], [3.732, 0.904, 18.328], [0.588, 2.768, 18.345], [1.648, 0.814, 19.53], [-1.536, 2.798, 19.515], [1.677, 4.582, 19.508], [-0.421, 0.961, 20.765], [2.634, 2.73, 20.748], [-0.438, 4.494, 20.846]]}}], "notes_on_the_results": {"notes": ["the search could add or remove atoms at the chemical potentials given, as if from a reservoir, and the interface energy includes what that gained; had the two crystals been their only source, with pure elements left over or the alloy's proportions shifted, the same cells would give 1.72 J/m², or less if those elements reacted in turn"]}, "run_times": ["structure search with the learned potential PET-MAD (103 atoms): 454 s on 16 vCPUs (AMD EPYC).", "r²SCAN relaxation in our DFT code (103 atoms): 640 s on 16 vCPUs (Intel Xeon).", "r²SCAN single point in our DFT code (103 atoms): 1,022 s on 16 vCPUs (Intel Xeon)."]}